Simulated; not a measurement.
{"formula": "CoMn4O8", "space_group": "C2/m", "property": "electric field gradients and quadrupole couplings", "method": {"name": "r²SCAN+U (U = 2.3 eV on Co and 1.7 eV on Mn)", "program": "dft", "known_error": "In our tests on 74 crystals, none a known magnet or with a U, 83 quadrupole couplings lay typically 10% from the measured ones, but small ones can be far off, and in four salts with nearly degenerate d orbitals Fe's Mössbauer splittings were mostly 1.6 to 3 times too large."}, "notes": ["The gradients are for atoms at rest. Vzz is the tensor's principal value of largest size. A coupling is the size of eQVzz/h, for the isotope's tabulated quadrupole moment Q (Stone, IAEA, INDC(NDS)-0833, 2021). A site's number counts its element's sites in the structure's order.", "The gradients are those of the magnetic state, whose order, uneven filling of the orbitals or slight distortion can give a site a gradient or an asymmetry that the structure's symmetry forbids. Where it makes a site's atoms differ, the largest is given. An NQR line leaves out the hyperfine field of that order, which would split it.", "The remaining notes are on the crystal's structure and ground state.", "r²SCAN+U can choose the wrong magnetic order, or give one to a crystal that really has none."], "caution": "Some of these results are doubtful; see the notes after them.", "values": {"sites": {"Co": {"Vzz_1e21_V_per_m2": -2.61, "asymmetry": 0.32, "Vzz_axis": "at 63° to its shortest bond (to O)", "isotope": "59Co", "quadrupole_coupling_size_MHz": 26.5, "highest_NQR_line_MHz": 5.62}, "Mn1": {"Vzz_1e21_V_per_m2": -2.4, "asymmetry": 0.88, "isotope": "55Mn", "quadrupole_coupling_size_MHz": 19.2, "highest_NQR_line_MHz": 5.17}, "Mn2": {"Vzz_1e21_V_per_m2": -4.02, "asymmetry": 0.02, "isotope": "55Mn", "quadrupole_coupling_size_MHz": 32.1, "highest_NQR_line_MHz": 9.62}, "Mn3": {"Vzz_1e21_V_per_m2": 2.34, "asymmetry": 0.97, "isotope": "55Mn", "quadrupole_coupling_size_MHz": 18.7, "highest_NQR_line_MHz": 4.95}, "O1": {"Vzz_1e21_V_per_m2": -4.28, "asymmetry": 0.18, "isotope": "17O", "quadrupole_coupling_size_MHz": 2.65, "highest_NQR_line_MHz": 0.789}, "O2": {"Vzz_1e21_V_per_m2": -3.51, "asymmetry": 0.73, "isotope": "17O", "quadrupole_coupling_size_MHz": 2.17, "highest_NQR_line_MHz": 0.602}, "O3": {"Vzz_1e21_V_per_m2": -2.35, "asymmetry": 0.87, "isotope": "17O", "quadrupole_coupling_size_MHz": 1.46, "highest_NQR_line_MHz": 0.394}}}, "structure": {"cell": {"a": 10.13, "b": 5.683, "c": 5.975, "beta": 121.63}, "sites": [["Co", "2a", 0, 0, 0], ["Mn", "2b", 0, 0.5, 0], ["Mn", "2c", 0, 0, 0.5], ["Mn", "4e", 0.25, 0.25, 0], ["O", "4i", 0.2249, 0, 0.1885], ["O", "4i", 0.2464, 0, 0.7859], ["O", "8j", 0.0279, 0.2451, 0.8066]], "relaxed_in": "r²SCAN+U (U = 2.3 eV on Co and 1.7 eV on Mn)", "starting_structure": "a calculated one from the Alexandria database"}, "ground_state": {"method": "r²SCAN+U", "program": "dft", "energy_above_hull_meV_per_atom": 89, "magnetic_order": "ferromagnetic", "kind_of_order_is_decided_in_this_method": false}, "notes_on_the_results": {"notes": ["By Löwdin's projections, Co's d orbitals hold 7.30 electrons, and dxy + dx²−y² − (dxz + dyz)/2 − dz² is −0.18, with z along the axis of Vzz. These counts move charge from anions to cations, so they compare only between sites with like neighbours, and to about 0.03 electron. A positive imbalance makes Vzz more positive, but uneven p orbitals, which aren't counted, often outweigh it.", "At Mn1, Mn2, Mn3, O1, O2 and O3, a coarser mesh of k-points may change the gradient by up to a quarter, or by 0.04 × 10²¹ V/m² where it is small.", "Where the asymmetry is near 1, Vzz's sign and axis say little.", "The remaining notes are on the crystal's structure and ground state.", "The electrons with a U may settle in several states, and this is the lowest that a search found in this cell.", "The crystal comes out as a metal with its U, which suits insulators: a U favours moments, and an order of charges or orbitals that would open a gap can be missed."]}, "run_times": {"this_property": ["r²SCAN+U single point with electric field gradients, 2 runs (13 atoms, spin-polarised): 52 s (675 k-points) and 59 s (11×11×11 k-mesh) on 16 vCPUs (AMD EPYC).", "r²SCAN+U single point (13 atoms, 675 k-points, spin-polarised): 65 s on 16 vCPUs (AMD EPYC).", "Together these used 47 vCPU-minutes."]}}